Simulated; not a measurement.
{"formula": "Na2Ti2Sb2O", "space_group": "I4/mmm", "property": "sound speeds, the Debye temperature, and rough estimates of the thermal conductivity", "method": {"name": "Christoffel's equation for sound, starting from the crystal as relaxed in vdW-DF3-opt2", "program": "VASP 6.6.1", "in_general": "The elastic constants, from strained cells in the ground state's own method, give the speeds and the Debye temperature. Cahill's model gives the conductivity of a glass, and Slack's formula a rough one for the crystal, with no scattering calculated and the anharmonicity guessed from Poisson's ratio. In our test on 51 measured crystals, with r²SCAN's elastic constants, Slack's was typically off by a factor of 2.6, either way. The ground state's own program gives the stresses. Our own scripts fit the elastic constants to them, and apply the published formulas."}, "caution": "Some of these results are doubtful; see the notes after them.", "values": {"longitudinal_sound_speed_of_a_polycrystal_in_km/s": null, "shear_sound_speed_of_a_polycrystal_in_km/s": null, "Debye_mean_of_the_sound_speeds_in_km/s": null, "highest_sound_speed_in_any_direction_in_km/s": null, "lowest_sound_speed_in_any_direction_in_km/s": null, "acoustic_impedance_of_a_polycrystal_in_MRayl": null, "Debye_temperature_from_the_elastic_constants_in_K": null, "least_lattice_thermal_conductivity_at_300_K_by_Cahill's_model_in_W/(m_K)": null, "lattice_thermal_conductivity_at_300_K_by_Slack's_formula_in_W/(m_K)": null}, "structure": {"cell": {"a": 4.11, "c": 16.635}, "sites": [["Na", "4e", 0, 0, 0.1836], ["Ti", "4c", 0, 0.5, 0], ["Sb", "4e", 0, 0, 0.3782], ["O", "2a", 0, 0, 0]], "relaxed_in": "vdW-DF3-opt2", "starting_structure": "a measured one from the Crystallography Open Database"}, "notes_on_the_results": {"notes": ["Sound, from the elastic constants by VASP's vdW-DF3-opt2: there are no speeds to give.", "Elastic constants in GPa (atoms relaxed under strains of about 2%, x along a and y in the plane of a and b): C₁₁ = 88.5, C₁₂ = 103, C₁₃ = 32.3, C₃₃ = 61.8, C₄₄ = 25.3, C₆₆ = 27.3.", "The crystal is mechanically unstable, and has no moduli: a strain in the proportions ε₁ = 1, ε₂ = −1 lowers its energy."]}, "run_times": {"this_calculation": ["The learned potential PET-OMat, finite-difference Hessian to precondition DFT's relaxation, 4 runs (7 atoms): 8 to 9 s each on 4 vCPUs (Intel Xeon), summing to 34 s.", "VASP, vdW-DF3-opt2 relaxation in a fixed cell for the elastic constants, 4 runs (7 atoms, 17×17×17 k-mesh): from 73 min to 2.3 h (both of those: 3 steps) on 16 vCPUs, summing to 6.6 h.", "Together these used 106 vCPU-hours."]}}